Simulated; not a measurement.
{"formula": "RaCe2CoS5", "space_group": "I4/mcm", "property": "orbital make-up of the electronic states", "method": {"name": "r²SCAN, with Löwdin's projections of the states", "program": "our DFT code", "known_error": "In our tests on 61 crystals, our DFT code and VASP agreed within 0.05 eV on a centre and 1 point on a share nine times in ten, but another choice of orbitals often changes a share by 10 to 60% of itself, and typically moves a centre by 0.1 eV, or by 0.3 for an early metal's d and 0.7 for a metal's p."}, "notes": ["Our DFT code projects the states on free atoms' orbitals, made orthogonal by Löwdin's method, and our own script averages over energy, so counts and shares are approximate.", "A shell's centre is the mean energy of the middle 80% of its filled states, over all its element's atoms, and its marks are the means around their 10% and 90% points. Its count includes its share of the bonds, so a formally empty shell has one too.", "Energies are from the valence-band top, and states are counted down to −12 eV, or −17 for Ce 5d and S 3p. A shell may have gaps between its marks, so its centre is a mean and needn't be a level. Weight in a distant band can pull a mark far out, and the centre too.", "The shares of the highest filled and the lowest empty state are means over any states that are degenerate with them. Those within 0.3 eV can differ, since a flatter band nearby can outweigh that state.", "The rest of the states lies in shells that aren't named, such as most elements' outer s, or in no orbital, as between the atoms. Most metals' empty p shells aren't projected on, so their neighbours' counts and shares take in part of that weight.", "The empty d shell of Ra is projected on for the shares, and not for the counts.", "The d shells of Ra and Ce are wide enough to take in part of the neighbours' states, so their weight in the filled states can be too high.", "These states are calculated without spin–orbit coupling, which would split Ce 4f.", "The remaining notes are on the crystal's structure and ground state.", "Nearly all the compounds of Ra from which the hull is built are copies of like elements' compounds, so a missing competing phase is likelier than usual.", "r²SCAN leaves the 4f electron of trivalent Ce at the Fermi level, which can make an insulator a metal. A partly filled 4f shell has several states in r²SCAN, and a calculation can end in one that is up to 0.1 eV per atom above the lowest.", "Beside the open 4f shell of trivalent Ce, Eu or Yb, the gap in r²SCAN usually opens at the 4f levels, and was 4 to 8 times too narrow in our tests on five oxides.", "r²SCAN can choose the wrong magnetic order, or give one to a crystal that really has none."], "caution": "The crystal's structure or ground state is in some doubt; see the notes after the results.", "values": {"filled_shells": {"Ce 5d": {"electrons_per_atom": 1.8, "centre_eV": null, "lower_mark_eV": null, "upper_mark_eV": -1.9}, "Ce 4f": {"electrons_per_atom": 1.2, "centre_eV": -0.29, "lower_mark_eV": -2.4, "upper_mark_eV": 0.0}, "Co 3d": {"electrons_per_atom": 7.4, "centre_eV": -3.12, "lower_mark_eV": -5.1, "upper_mark_eV": -1.0}, "S 3p": {"electrons_per_atom": 4.8, "centre_eV": -3.16, "lower_mark_eV": -4.9, "upper_mark_eV": -1.6}}, "shares_within_0.3_eV_of_the_valence_band_top_percent": {"Ce 4f": 94, "Co 3d": 2, "S 3p": 2, "Ce 5d": 1, "the rest": 1}, "shares_within_0.3_eV_of_the_conduction_band_bottom_percent": {"Co 3d": 58, "Ce 5d": 14, "Ce 4f": 12, "S 3p": 7, "Ra 6d": 3, "the rest": 5}, "shares_of_the_highest_filled_state_percent": {"Ce 4f": 96, "S 3p": 2, "Co 3d": 1, "Ce 5d": 1}, "shares_of_the_lowest_empty_state_percent": {"Co 3d": 55, "Ce 5d": 20, "Ce 4f": 13, "S 3p": 5, "Ra 6d": 1, "the rest": 6}}, "structure": {"cell": {"a": 7.945, "c": 13.654}, "sites": [["Ra", "4a", 0, 0, 0.25], ["Ce", "8h", 0.164, 0.664, 0], ["Co", "4b", 0, 0.5, 0.25], ["S", "4c", 0, 0, 0], ["S", "16l", 0.1449, 0.6449, 0.3654]], "relaxed_in": "r²SCAN", "starting_structure": "a guess, made by putting other elements into another crystal's structure, with its cell estimated from like compounds, by learned potentials and a fit to DFT's volumes"}, "ground_state": {"method": "r²SCAN", "program": "our DFT code", "energy_above_hull_meV_per_atom": 0, "magnetic_order": "antiferromagnetic"}, "notes_on_the_results": {"notes": ["Part of Ce 5d lies far down, among the s bands, which pull its lower mark down to −12.8 eV, and can pull its centre too, which comes out at −4.49 eV, so neither is given as a value.", "The remaining notes are on the crystal's structure and ground state.", "In its magnetic order, a distortion shifts atoms by up to 0.03 Å, which is averaged out in the structure that is given.", "The ground state's band edges weren't searched for again with spin–orbit coupling, so its gap with that may be too wide."]}, "run_times": {"this_property": ["Our DFT code, r²SCAN single point with density of states, with its SCF unconverged, 2 runs (36 atoms, 48 k-points, 196-point k-mesh for the density of states, spin-polarised): 8.4 to 9.9 min each on 16 vCPUs (Intel Xeon).", "Our DFT code, r²SCAN single point with density of states, 2 runs (36 atoms, 48 k-points, 196-point k-mesh for the density of states, spin-polarised): 19 to 22 min each on 32 vCPUs (Intel Xeon).", "Together these used 26 vCPU-hours.", "Of these, the runs added for the analysis of the shells (methods run: r²SCAN) used 14 vCPU-hours.", "Of these, the runs added for the analysis of the band edges (methods run: r²SCAN) used 12 vCPU-hours.", "A calculation may also rest on runs that weren't added for it."]}}